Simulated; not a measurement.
{"formula": "C32H20CrF10O4P2", "space_group": "P-1", "property": "electric field gradients and quadrupole couplings", "method": {"name": "r²SCAN+rVV10", "program": "dft", "known_error": "In our tests on 74 crystals, 83 quadrupole couplings of various elements lay typically 10% from the measured ones, and within 25% four times in five, though small ones can be far off."}, "notes": ["The gradients are for atoms at rest. Vzz is the tensor's principal value of largest size. A coupling is the size of eQVzz/h, for the isotope's tabulated quadrupole moment Q (Stone, IAEA, INDC(NDS)-0833, 2021). A site's number counts its element's sites in the structure's order.", "Our tests had no ²H. Where water or a CH₃, NH₃ or NH₄ group turns, a measured coupling is an average, and can be far smaller.", "The remaining notes are on the crystal's structure and ground state.", "In a crystal of molecules, the gap in r²SCAN+rVV10 was typically 35 to 45% narrower than by G₀W₀ in our tests."], "caution": "Some of these results are doubtful; see the notes after them.", "values": {"sites": {"Cr": {"Vzz_1e21_V_per_m2": 6.89, "asymmetry": 0.17, "isotope": "53Cr", "quadrupole_coupling_size_MHz": 25.0, "highest_NQR_line_MHz": 12.6}, "H1": {"Vzz_1e21_V_per_m2": 2.87, "asymmetry": 0.08, "isotope": "2H", "quadrupole_coupling_size_MHz": 0.198, "highest_NQR_line_MHz": 0.153}, "H2": {"Vzz_1e21_V_per_m2": 2.95, "asymmetry": 0.06, "isotope": "2H", "quadrupole_coupling_size_MHz": 0.204, "highest_NQR_line_MHz": 0.156}, "H3": {"Vzz_1e21_V_per_m2": 2.95, "asymmetry": 0.05, "isotope": "2H", "quadrupole_coupling_size_MHz": 0.204, "highest_NQR_line_MHz": 0.155}, "H4": {"Vzz_1e21_V_per_m2": 2.85, "asymmetry": 0.07, "isotope": "2H", "quadrupole_coupling_size_MHz": 0.197, "highest_NQR_line_MHz": 0.151}, "H5": {"Vzz_1e21_V_per_m2": 2.89, "asymmetry": 0.06, "isotope": "2H", "quadrupole_coupling_size_MHz": 0.2, "highest_NQR_line_MHz": 0.153}, "H6": {"Vzz_1e21_V_per_m2": 2.9, "asymmetry": 0.06, "isotope": "2H", "quadrupole_coupling_size_MHz": 0.201, "highest_NQR_line_MHz": 0.153}, "H7": {"Vzz_1e21_V_per_m2": 2.85, "asymmetry": 0.05, "isotope": "2H", "quadrupole_coupling_size_MHz": 0.197, "highest_NQR_line_MHz": 0.15}, "H8": {"Vzz_1e21_V_per_m2": 2.88, "asymmetry": 0.05, "isotope": "2H", "quadrupole_coupling_size_MHz": 0.199, "highest_NQR_line_MHz": 0.152}, "H9": {"Vzz_1e21_V_per_m2": 2.83, "asymmetry": 0.07, "isotope": "2H", "quadrupole_coupling_size_MHz": 0.196, "highest_NQR_line_MHz": 0.15}, "H10": {"Vzz_1e21_V_per_m2": 2.88, "asymmetry": 0.05, "isotope": "2H", "quadrupole_coupling_size_MHz": 0.199, "highest_NQR_line_MHz": 0.152}, "C1": {"Vzz_1e21_V_per_m2": -6.73, "asymmetry": 0.11}, "C2": {"Vzz_1e21_V_per_m2": -4.62, "asymmetry": 0.74}, "C3": {"Vzz_1e21_V_per_m2": 2.86, "asymmetry": 0.16}, "C4": {"Vzz_1e21_V_per_m2": -1.82, "asymmetry": 0.86}, "C5": {"Vzz_1e21_V_per_m2": 3.15, "asymmetry": 0.13}, "C6": {"Vzz_1e21_V_per_m2": 1.91, "asymmetry": 0.9}, "C7": {"Vzz_1e21_V_per_m2": -6.69, "asymmetry": 0.1}, "C8": {"Vzz_1e21_V_per_m2": 3.02, "asymmetry": 0.15}, "C9": {"Vzz_1e21_V_per_m2": -3.74, "asymmetry": 0.01}, "C10": {"Vzz_1e21_V_per_m2": 3.05, "asymmetry": 0.16}, "C11": {"Vzz_1e21_V_per_m2": 3.02, "asymmetry": 0.11}, "C12": {"Vzz_1e21_V_per_m2": 3.1, "asymmetry": 0.06}, "C13": {"Vzz_1e21_V_per_m2": 3.43, "asymmetry": 0.08}, "C14": {"Vzz_1e21_V_per_m2": 2.79, "asymmetry": 0.16}, "C15": {"Vzz_1e21_V_per_m2": 3.29, "asymmetry": 0.05}, "C16": {"Vzz_1e21_V_per_m2": 3.14, "asymmetry": 0.07}, "P": {"Vzz_1e21_V_per_m2": -9.1, "asymmetry": 0.61}, "O1": {"Vzz_1e21_V_per_m2": 1.33, "asymmetry": 0.52, "Vzz_axis": "at 90° to its shortest bond (to C)", "isotope": "17O", "quadrupole_coupling_size_MHz": 0.821, "highest_NQR_line_MHz": 0.235}, "O2": {"Vzz_1e21_V_per_m2": 1.46, "asymmetry": 0.83, "Vzz_axis": "at 89° to its shortest bond (to C)", "isotope": "17O", "quadrupole_coupling_size_MHz": 0.902, "highest_NQR_line_MHz": 0.245}, "F1": {"Vzz_1e21_V_per_m2": 28.1, "asymmetry": 0.08}, "F2": {"Vzz_1e21_V_per_m2": 27.6, "asymmetry": 0.02}, "F3": {"Vzz_1e21_V_per_m2": 27.9, "asymmetry": 0.08}, "F4": {"Vzz_1e21_V_per_m2": 27.3, "asymmetry": 0.01}, "F5": {"Vzz_1e21_V_per_m2": 27.4, "asymmetry": 0.02}}}, "structure": {"cell": {"a": 7.876, "b": 9.084, "c": 11.616, "alpha": 109.64, "beta": 94.71, "gamma": 101.85}, "sites": [["Cr", "1a", 0, 0, 0], ["H", "2i", -0.0213, 0.5057, 0.1387], ["H", "2i", 0.1329, 0.9486, 0.2533], ["H", "2i", 0.1678, 0.7223, 0.0948], ["H", "2i", 0.2478, 0.4654, 0.4233], ["H", "2i", 0.2841, 0.9352, 0.4404], ["H", "2i", 0.3975, 0.4504, 0.6113], ["H", "2i", 0.4164, 0.187, 0.6224], ["H", "2i", 0.3826, 0.4544, 0.844], ["H", "2i", 0.4294, 0.3247, 0.1992], ["H", "2i", 0.4876, 0.7466, 0.1041], ["C", "2i", 0.0962, 0.1431, 0.9243], ["C", "2i", 0.1307, 0.7033, 0.7454], ["C", "2i", 0.1184, 0.5134, 0.1448], ["C", "2i", 0.1778, 0.2074, 0.3246], ["C", "2i", 0.1898, 0.0592, 0.3311], ["C", "2i", 0.1912, 0.4009, 0.1751], ["C", "2i", 0.229, 0.985, 0.0433], ["C", "2i", 0.226, 0.6371, 0.1199], ["C", "2i", 0.2406, 0.8008, 0.6786], ["C", "2i", 0.2542, 0.3488, 0.4267], ["C", "2i", 0.2756, 0.0515, 0.4375], ["C", "2i", 0.3388, 0.3404, 0.533], ["C", "2i", 0.3497, 0.1921, 0.5389], ["C", "2i", 0.3717, 0.4132, 0.1782], ["C", "2i", 0.4053, 0.6502, 0.1244], ["C", "2i", 0.4779, 0.5373, 0.1535], ["P", "2i", 0.0606, 0.2172, 0.1861], ["O", "2i", 0.1582, 0.2334, 0.8805], ["O", "2i", 0.3706, 0.9832, 0.0753], ["F", "2i", 0.0748, 0.5501, 0.6614], ["F", "2i", 0.1514, 0.779, 0.5691], ["F", "2i", 0.2453, 0.6996, 0.8386], ["F", "2i", 0.2864, 0.9582, 0.7465], ["F", "2i", 0.3876, 0.7505, 0.6584]], "relaxed_in": "r²SCAN+rVV10", "starting_structure": "a measured one from the Crystallography Open Database"}, "ground_state": {"method": "r²SCAN+rVV10", "program": "dft", "energy_above_hull_meV_per_atom": 366, "magnetic_order": "none"}, "notes_on_the_results": {"notes": ["By Löwdin's projections, O1's p orbital along the axis of Vzz holds 1.49 electrons, and the two across it 1.54 each on average; O2's p orbital along the axis of Vzz holds 1.48 electrons, and the two across it 1.54 each on average. These counts move charge from anions to cations, so they compare only between sites with like neighbours, and to about 0.03 electron. In our tests an imbalance of under 0.2 electron followed the gradient poorly.", "Where the asymmetry is near 1, Vzz's sign and axis say little.", "The remaining notes are on the crystal's structure and ground state.", "Its volume ends 8% smaller than in the measured structure from which it began. The calculation leaves out thermal and zero-point expansion."]}, "run_times": {"this_property": ["r²SCAN+rVV10 single point with electric field gradients (69 atoms, 60 k-points): 61 s on 16 vCPUs (Intel Xeon).", "r²SCAN+rVV10 single point (69 atoms, 60 k-points): 1.9 min on 16 vCPUs (Intel Xeon).", "Together these used 47 vCPU-minutes."]}}